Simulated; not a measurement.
{"formula": "TiNb3V8", "space_group": "P3m1", "property": "orbital make-up of the electronic states", "method": {"name": "r²SCAN, with Löwdin's projections of the states", "program": "our DFT code", "known_error": "In our tests on 61 crystals, our DFT code and VASP agreed within 0.05 eV on a centre and 1 point on a share nine times in ten, but another choice of orbitals often changes a share by 10 to 60% of itself, and typically moves a centre by 0.1 eV, or by 0.3 for an early metal's d and 0.7 for a metal's p."}, "notes": ["Our DFT code projects the states on free atoms' orbitals, made orthogonal by Löwdin's method, and our own script averages over energy, so counts and shares are approximate.", "A shell's centre is the mean energy of the middle 80% of its filled states, over all its element's atoms, and its marks are the means around their 10% and 90% points. Its count includes its share of the bonds, so a formally empty shell has one too.", "Energies are from the Fermi level, and states are counted down to −17 eV. A shell may have gaps between its marks, so its centre is a mean and needn't be a level. Weight in a distant band can pull a mark far out, and the centre too.", "Densities of states are of both spins, and are converged to about 5%, except beside narrow peaks and in dips. Those at the Fermi level are averaged over about 0.1 eV, so beside a steep edge they take in its tail.", "The rest of the states lies in shells that aren't named, such as most elements' outer s, or in no orbital, as between the atoms. Most metals' empty p shells aren't projected on, so their neighbours' counts and shares take in part of that weight."], "values": {"filled_shells": {"Ti 3d": {"electrons_per_atom": 2.8, "centre_eV": -0.95, "lower_mark_eV": -2.7, "upper_mark_eV": -0.1}, "Nb 4d": {"electrons_per_atom": 4.3, "centre_eV": -1.49, "lower_mark_eV": -3.1, "upper_mark_eV": -0.4}, "V 3d": {"electrons_per_atom": 4.0, "centre_eV": -1.23, "lower_mark_eV": -2.9, "upper_mark_eV": -0.3}}, "states_at_the_fermi_level_per_eV_per_atom": 1.22, "mean_states_per_eV_per_atom_in_ranges_from_the_fermi_level": {"−1.5 to 0 eV": 1.91, "−0.3 to 0 eV": 1.6, "0 to 0.3 eV": 0.78, "0 to 1.5 eV": 0.85}, "shares_at_the_fermi_level_percent": {"V 3d": 59, "Nb 4d": 14, "Ti 3d": 9, "the rest": 18}, "states_at_the_fermi_level_per_eV_per_atom_of_its_element": {"Ti 3d": 1.36, "Nb 4d": 0.66, "V 3d": 1.08}}, "structure": {"cell": {"a": 5.069, "c": 8.062}, "sites": [["Ti", "1a", 0, 0, 0], ["Nb", "1a", 0, 0, 0.374], ["Nb", "1b", "1/3", "2/3", 0.499], ["Nb", "1b", "1/3", "2/3", 0.8763], ["V", "1c", "2/3", "1/3", 0.4366], ["V", "1c", "2/3", "1/3", 0.9376], ["V", "3d", 0.4969, 0.5031, 0.1861], ["V", "3d", 0.8365, 0.1635, 0.6881]], "relaxed_in": "r²SCAN", "starting_structure": "a calculated one from the Open Quantum Materials Database"}, "ground_state": {"method": "r²SCAN", "program": "our DFT code", "energy_above_hull_meV_per_atom": 21, "magnetic_order": "none"}, "notes_on_the_results": {"notes": ["Within 1.5 eV of the Fermi level the density of states, per eV and atom and averaged over about 0.1 eV, is highest (2.51) at −0.60 eV. It stays above half of that from −1.58 to −0.03 eV, which reaches beyond those 1.5 eV. Within 1.5 eV of the Fermi level it is lowest (0.47) at +0.50 eV."]}, "run_times": {"this_property": ["Our DFT code, r²SCAN single point with density of states (12 atoms, 320 k-points, 1,800-point k-mesh for the density of states): 36 s on 16 vCPUs (AMD EPYC)."]}}